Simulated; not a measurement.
{"formula": "Ba4Y2Cu5FeO14", "space_group": "Cmmm", "property": "surface energy and work function", "of": {"face": "(1 3 0)", "terminations": ["half a plane of O, with O at 0.08 Å, O at 0.39 Å, O at 1.02 Å, BaCu at 1.19 Å and YCu at 1.38 Å beneath it as cut", "half a plane of O, with O at 0.09 Å, O at 0.35 Å, O at 0.99 Å, BaCu at 1.19 Å and YFe at 1.36 Å beneath it as cut"]}, "method": {"name": "r²SCAN on a slab", "program": "dft", "known_error": "In our r²SCAN tests on four faces of Fe and Ni, work functions were 0.25 to 1.0 eV too low, and Fe's mean surface energy matched measurement; other magnets' are untested."}, "notes": ["The slab was started in the crystal's magnetic order, and no other was tried at the face.", "The surface stress is rough: in our test on one face of a metal, it went from 0.8 to 1.9 N/m with the mesh and the thickness.", "The moments are sizes, for each element's outermost atoms, however deep those lie. Each is within a sphere whose radius is about 0.4 of its atom's shortest bond, so a change in that bond at the face changes the value by that alone.", "The cut leaves half of one plane on each side, and a face that ends in a whole plane can have very different values.", "The cut breaks 19.0 Ba–O (2.73 to 2.97 Å), 7.1 Cu–O (1.93 to 2.41 Å), 3.2 Y–O (2.40 Å) and 0.8 Fe–O (1.91 Å) bonds per nm², for the two new faces together.", "The slab's two sides differ, so its energy and stress are their means, and any pair of numbers is in the order of the terminations.", "The slab's atoms weren't shaken in DFT, so any distortion that orders the orbitals at the face may have been missed. In our tests with a U on six faces whose ions have a choice of orbitals, shaking lowered two surface energies, by 12 and 23%.", "The slab is bare and stoichiometric. A learned potential (PET-OMat) chose its cut and starting positions, from which r²SCAN relaxed it, with its middle held. A reconstruction may have been missed, and no other thickness was tried.", "The remaining notes are on the crystal's structure and ground state.", "r²SCAN binds monovalent Cu in oxides too weakly against divalent Cu and the metal, by about 0.1 eV for each Cu atom in our test against measurement. So it makes Cu₂O unstable against CuO and Cu, though the real one is stable.", "Without a U, r²SCAN can turn an insulating oxide or halide with moments into a metal.", "r²SCAN can give a metal moments that are too large, or that the real one lacks, and can choose the wrong order."], "caution": "Some of these results are doubtful; see the notes after them.", "values": {"mean_surface_energy_J_per_m2": 1.04, "work_function_eV": [5.0, 4.83], "mean_tensile_surface_stress_averaged_over_directions_N_per_m": 1.0, "outer_atoms_move_out_from_slab_middle_A": [{"O": -0.36}, {"O": -0.24}], "moment_within_spheres_of_topmost_atoms_μB": [{"Cu": 0.42, "Fe": 2.5}, {"Cu": 0.4, "Fe": 2.46}], "their_moment_within_spheres_in_the_crystal_μB": [{"Cu": 0.43, "Fe": 2.51}, {"Cu": 0.46, "Fe": 2.51}]}, "structure": {"cell": {"a": 7.703, "b": 23.408, "c": 3.837}, "sites": [["Ba", "8p", 0.2491, 0.4073, 0], ["Y", "4e", 0.25, 0.25, 0], ["Cu", "2c", 0.5, 0, 0.5], ["Cu", "4j", 0, 0.1802, 0.5], ["Cu", "4j", 0, 0.3216, 0.5], ["Fe", "2d", 0, 0, 0.5], ["O", "4h", 0.2473, 0, 0.5], ["O", "4i", 0, 0.189, 0], ["O", "4i", 0, 0.3112, 0], ["O", "4j", 0, 0.0771, 0.5], ["O", "4j", 0, 0.4207, 0.5], ["O", "8q", 0.2495, 0.1892, 0.5]], "relaxed_in": "r²SCAN", "starting_structure": "a calculated one from the Alexandria database", "slab": {"atoms": 104, "thickness_A": 11.0, "surface_cell": {"a": 7.67, "b": 16.45, "gamma": 90.0}}}, "ground_state": {"method": "r²SCAN", "program": "dft", "energy_above_hull_meV_per_atom": 21, "magnetic_order": "antiferromagnetic"}, "notes_on_the_results": {"notes": ["In r²SCAN+U (U = 2.5 eV on Fe) the crystal is a metal. Here it's relaxed and cut without the U, which our slabs keep only for closed shells, or for magnets with a clear gap. The slab's d or f electrons may still have settled in other orbitals than the crystal's, which isn't checked directly.", "Another cut of this face gives 1.08 J/m², as the mean of its two sides.", "Another cut of this face gives 1.11 J/m², as the mean of its two sides."]}, "run_times": {"this_property": ["The learned potential PET-OMat, first guess at the structure, which DFT may not use (52 atoms): 14 s on 4 vCPUs (AMD EPYC).", "The learned potential PET-OMat, screening and relaxations of candidate slabs, 6 runs: from 9 s (at most 96 atoms) to 3.2 min (at most 141 atoms, 1 face) on 16 vCPUs (Intel Xeon), summing to 10 min.", "r²SCAN relaxation in a fixed cell, 7 runs (spin-polarised, cell with vacuum): from 65 s (52 atoms, 25 k-points, 5 steps) to 83 min (104 atoms, 15 k-points, 15 steps) on 16 vCPUs, summing to 2.4 h.", "r²SCAN single point, 10 runs (spin-polarised): from 2.6 min (52 atoms, 384 k-points) to 38 min (104 atoms, 40 k-points, cell with vacuum) on 16 vCPUs, summing to 2.1 h.", "r²SCAN single point with band energies (104 atoms, 40 k-points, bands at 17 k-points, spin-polarised, cell with vacuum): 28 min on 16 vCPUs (Intel Xeon).", "Together these used 83 vCPU-hours.", "These runs were for 7 cuts of its faces together."]}}